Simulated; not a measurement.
{"formula": "MgZn3O4", "space_group": "Pmn2_1", "property": "band gap under pressure", "method": {"name": "r²SCAN, from cells of slightly less and more volume with the shape and atoms relaxed, at 0 K", "program": "dft", "known_error": "In our tests of r²SCAN on nine mostly stiff crystals without moments, the gap's dE/d ln V was on average 1.0 eV from the measured one and its dE/dP 7 meV per GPa, though a soft crystal's error per GPa can be many times that."}, "notes": ["The remaining notes are on the crystal's structure and ground state.", "The gap of an oxide of Zn, Cd, In or tetravalent Sn in r²SCAN is often half the real one."], "structure": {"cell": {"a": 6.486, "b": 5.617, "c": 5.187}, "sites": [["Mg", "2a", 0, 0.1659, 0], ["Zn", "2a", 0, 0.8307, 0.4997], ["Zn", "4b", 0.2499, 0.3342, 0.5], ["O", "2a", 0, 0.1657, 0.6195], ["O", "2a", 0, 0.8339, 0.1175], ["O", "4b", 0.2487, 0.3326, 0.1178]], "relaxed_in": "r²SCAN", "starting_structure": "a calculated one from the Alexandria database"}, "values": {"gap_slope_with_pressure_meV_per_GPa": 16.7, "gap_slope_with_log_volume_eV": -2.38, "least_direct_gap_slope_with_log_volume_eV": -2.38, "hydrostatic_bulk_modulus_GPa": 143}, "ground_state": {"method": "r²SCAN", "program": "dft", "energy_above_hull_meV_per_atom": 24, "band_gap_eV": 1.95, "magnetic_order": "none"}, "notes_on_the_results": {"notes": ["With 2% less and more volume (steps of 0.02 in ln V), and the shape and atoms relaxed, the pressure changes by +2.99 and −2.74 GPa, which is a bulk modulus of 143 GPa. Each 1% of volume changes a by 0.33%, b by 0.32% and c by 0.36%.", "The r²SCAN gap changes by +48 meV when squeezed and by −48 meV when stretched, so dE/d ln V is −2.38 eV and dE/dP is 16.7 meV per GPa.", "The gap stays direct, so the least direct gap has nearly the same slope."]}, "run_times": {"this_property": ["r²SCAN relaxation in a fixed cell, 6 runs (16 atoms, 200 k-points): from 11 s to 23 s (both of those: 3 steps) on 16 vCPUs (AMD EPYC), summing to 1.7 min.", "r²SCAN single point with band energies, 3 runs (16 atoms, 48 k-points, bands at 42 k-points): 18 to 21 s each on 4 vCPUs (AMD EPYC), summing to 60 s.", "Together these used 31 vCPU-minutes."]}}